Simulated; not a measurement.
{"material": "amorphous Ge₃₉Sn₈Te₅₃", "nominal_atomic_percent": {"Ge": 39.0, "Sn": 8.0, "Te": 53.0}, "how_its_cells_were_made": "A learned potential (a NEP) cooled 6 melts of about 100 atoms (starting temperature 1200 K) at 0.7 to 2.1 K/ps, under 0.3 GPa, and another, PET-MAD, annealed them. VASP, in r²SCAN+rVV10 without spin, then relaxed each glass's atoms and volume at 0 K. The melts were cooled under a load, which was chosen to bring six trial glasses near their measured densities. So fast a quench leaves more disorder than a real glass has, and the composition may really crystallise or unmix.", "cell": "Number 6 of 6. One cell's values scatter about the glass's.", "atoms_in_the_cell": {"Ge": 39, "Sn": 8, "Te": 53}, "structure": {"method": "A learned potential's quench, last relaxed in r²SCAN+rVV10 by our DFT code.", "cubic_cell_side_angstrom": 14.665, "positions_angstrom": {"Ge": [[6.34, 8.73, 10.95], [0.28, 11.5, 11.86], [12.58, 4.65, 5.12], [1.36, 12.55, 7.82], [10.28, 7.27, 6.04], [9.98, 11.24, 5.86], [10.84, 5.01, 1.93], [10.57, 0.69, 1.11], [13.27, 2.74, 12.94], [14.03, 12.97, 4.66], [8.54, 12.05, 12.89], [8.18, 11.25, 8.21], [9.85, 10.53, 10.03], [4.36, 4.48, 5.32], [8.36, 0.47, 4.94], [5.44, 3.08, 2.15], [0.88, 7.82, 1.09], [14.17, 0.13, 0.45], [12.81, 11.38, 13.24], [4.24, 8.08, 6.35], [1.89, 5.02, 4.92], [4.46, 11.44, 6.24], [6.86, 1.01, 2.87], [12.66, 12.29, 8.46], [13.39, 3.74, 1.39], [0.75, 11.51, 0.71], [14.51, 4.86, 3.35], [4.26, 7.37, 2.54], [7.47, 14.65, 8.9], [9.65, 7.14, 8.53], [11.26, 8.73, 1.54], [12.97, 5.02, 9.01], [0.21, 7.59, 13.3], [0.87, 4.81, 11.77], [3.96, 12.84, 11.29], [12.1, 12.75, 0.68], [9.82, 1.78, 6.6], [3.88, 9.87, 14.5], [2.29, 5.9, 8.53]], "Sn": [[3.05, 0.61, 4.98], [10.47, 2.63, 10.13], [2.35, 1.37, 9.87], [6.32, 2.46, 9.67], [3.93, 14.66, 0.62], [4.38, 6.1, 13.09], [8.28, 4.4, 13.46], [7.66, 11.99, 2.32]], "Te": [[7.38, 8.65, 8.41], [9.99, 5.01, 4.56], [3.64, 13.56, 8.45], [10.88, 5.56, 10.91], [11.6, 8.93, 9.07], [0.18, 10.67, 9.31], [5.47, 3.53, 14.21], [2.46, 9.85, 2.1], [6.92, 12.49, 10.39], [12.88, 1.38, 2.57], [2.4, 5.72, 1.32], [12.44, 8.8, 13.34], [11.48, 0.92, 13.18], [13.38, 11.14, 2.47], [7.61, 14.41, 0.62], [1.86, 7.63, 5.38], [9.94, 13.24, 3.92], [3.25, 4.27, 10.53], [5.22, 5.87, 7.35], [12.69, 11.0, 6.06], [1.38, 13.79, 12.15], [6.8, 13.65, 6.48], [5.69, 9.44, 4.69], [5.82, 8.12, 0.32], [2.04, 9.46, 12.43], [6.06, 5.33, 3.4], [8.64, 3.66, 7.97], [6.72, 6.03, 11.28], [1.49, 13.73, 2.01], [4.51, 0.78, 11.77], [0.02, 6.77, 10.1], [11.0, 12.45, 11.49], [14.27, 14.39, 7.66], [8.69, 9.38, 12.16], [2.94, 2.47, 2.7], [1.57, 11.4, 5.48], [1.05, 3.86, 7.15], [8.21, 1.88, 11.82], [3.85, 9.76, 8.28], [0.79, 2.49, 14.42], [12.38, 2.41, 6.5], [12.85, 6.83, 6.6], [12.22, 5.07, 13.46], [5.25, 2.16, 6.07], [9.73, 9.11, 4.18], [9.12, 2.98, 1.48], [9.91, 11.05, 0.64], [5.16, 12.08, 14.13], [10.12, 14.49, 8.38], [13.69, 7.35, 2.9], [9.3, 6.92, 0.84], [5.0, 13.77, 3.31], [14.08, 2.74, 10.49]]}}, "density": {"method": "The volume that VASP's r²SCAN+rVV10 gave after the learned potential's quench.", "known_error": "It was about 4% under the measured density in 32 chalcogenide glasses and films.", "g_per_cm3": 5.55}, "thermal_conductivity": {"method": "Calculated by the harmonic theory of Allen and Feldman, in r²SCAN+rVV10 without spin, by our plane-wave PAW DFT code. That relaxed the cell's atoms again at its volume, to 0.003 eV/Å, and found its force constants by perturbation theory, at 300 eV and Γ. They were interpolated to 4×4×4 wavevectors. The long-ranged forces of the Born charges are left out in this cell, where the filled and empty levels at that k-point, which may be a defect's, lie within 0.5 eV, and the levels there are smeared by 0.05 eV. A mode's diffusivity sums its couplings to the others by the heat flux, and we gave that sum's delta function a Gaussian's standard deviation of 0.31 meV, which is four spacings of the lower half of the modes. The modes have Bose–Einstein statistics, and the structure is frozen at every temperature. Anharmonicity, the long free paths of sound waves, any electrons' heat and a film's interfaces are left out.", "known_error": "It usually reads low, and it failed its check on changes. For about 35 chalcogenide glasses and films at room temperature, it gave a median of about 0.75 of the measured value, and 0.6 to 1.15 for eight in ten. Most bulk selenides read about 0.7, as did Ge₂Sb₂Te₅, the best-measured film, while one laboratory's films and two Te-rich glasses mostly read high. It followed the changes among bulk Ge–Ga–Se glasses, but among like tellurides it did worse than assuming none. Other temperatures are unchecked, and many such glasses soften or crystallise below 600 K.", "at_300_k_w_per_m_k": 0.15, "along_x_y_and_z_at_300_k_w_per_m_k": [0.138, 0.158, 0.155], "by_temperature_w_per_m_k": {"100 K": 0.14, "150 K": 0.146, "200 K": 0.148, "250 K": 0.149, "300 K": 0.15, "400 K": 0.151, "500 K": 0.151, "600 K": 0.151}}, "notes_on_the_results": {"remarks": ["4 of the 6 melts showed Bragg peaks at first, and ended amorphous only when cooled again, faster."]}, "run_times": ["r²SCAN+rVV10 relaxation, perturbation theory and Allen–Feldman sums in our DFT code (100 atoms): 945 s on 16 vCPUs (AMD EPYC)."]}